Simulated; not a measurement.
{"formula": "NaLiTiN2", "space_group": "C2/m", "property": "orbital make-up of the electronic states", "method": {"name": "r²SCAN, with Löwdin's projections of the states", "program": "our DFT code", "known_error": "In our tests on 61 crystals, our DFT code and VASP agreed within 0.05 eV on a centre and 1 point on a share nine times in ten, but another choice of orbitals often changes a share by 10 to 60% of itself, and typically moves a centre by 0.1 eV, or by 0.3 for an early metal's d and 0.7 for a metal's p."}, "notes": ["Our DFT code projects the states on free atoms' orbitals, made orthogonal by Löwdin's method, and our own script averages over energy, so counts and shares are approximate.", "A shell's centre is the mean energy of the middle 80% of its filled states, over all its element's atoms, and its marks are the means around their 10% and 90% points. Its count includes its share of the bonds, so a formally empty shell has one too.", "What a shell has below the lowest energy that is counted, as in the 2s bands of N, O and F, is left out, so its count can be short.", "Energies are from the valence-band top, and states are counted down to −12 eV. A shell may have gaps between its marks, so its centre is a mean and needn't be a level. Weight in a distant band can pull a mark far out, and the centre too.", "The shares of the highest filled and the lowest empty state are means over any states that are degenerate with them. Those within 0.3 eV can differ, since a flatter band nearby can outweigh that state.", "The rest of the states lies in shells that aren't named, such as most elements' outer s, or in no orbital, as between the atoms. At the lowest empty state it is so large that the named shells are a poor description. Most metals' empty p shells aren't projected on, so their neighbours' counts and shares take in part of that weight.", "The remaining notes are on the crystal's structure and ground state.", "The gap in r²SCAN is typically 20 to 30% too narrow, by our tests."], "structure": {"cell": {"a": 10.823, "b": 3.389, "c": 7.005, "beta": 99.2}, "sites": [["Na", "4i", 0.1653, 0, 0.1406], ["Li", "4i", 0.1913, 0, 0.5487], ["Ti", "4i", 0.4459, 0, 0.3105], ["N", "4i", 0.1172, 0, 0.8013], ["N", "4i", 0.3849, 0, 0.5551]], "relaxed_in": "r²SCAN", "starting_structure": "a calculated one from the Alexandria database"}, "values": {"filled_shells": {"Ti 3d": {"electrons_per_atom": 2.3, "centre_eV": -2.06, "lower_mark_eV": -3.0, "upper_mark_eV": -1.1}, "N 2p": {"electrons_per_atom": 4.4, "centre_eV": -1.69, "lower_mark_eV": -2.9, "upper_mark_eV": -0.4}}, "shares_within_0.3_eV_of_the_valence_band_top_percent": {"N 2p": 92, "Ti 3d": 4, "the rest": 5}, "shares_within_0.3_eV_of_the_conduction_band_bottom_percent": {"Ti 3d": 59, "N 2p": 10, "the rest": 31}, "shares_of_the_highest_filled_state_percent": {"N 2p": 93, "Ti 3d": 3, "the rest": 4}, "shares_of_the_lowest_empty_state_percent": {"Ti 3d": 47, "N 2p": 12, "the rest": 41}}, "ground_state": {"method": "r²SCAN", "program": "our DFT code", "energy_above_hull_meV_per_atom": 34, "magnetic_order": "none"}, "run_times": {"this_property": ["Our DFT code, r²SCAN single point with density of states (10 atoms, 256 k-points, 2,312-point k-mesh for the density of states): 25 s on 16 vCPUs (Intel Xeon)."]}}